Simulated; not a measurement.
{"property": "adsorption energy beyond DFT", "adsorbate": "Mo(CO)6", "adsorbate_name": "hexacarbonylmolybdenum", "adsorbate_formula": "C6MoO6", "surface": "bare Cu(111)", "series": ["Adsorption of the metal carbonyls on bare Cu(111), changing the metal", "Adsorption of compounds of Mo on bare Cu(111), changing the ligands", "Adsorption of Mo(CO)6 on the close-packed faces of bare metals, changing the metal", "Adsorption of Mo(CO)6 on the metals, nitrides and oxides that meet in selective deposition, changing the surface"], "definition": "The energy of the slab with one adsorbate, less those of the relaxed clean slab and the free adsorbate, so that a negative one means binding. It has no zero-point, thermal or spin–orbit term.", "slab": "The slab was cut from the bulk crystal, with 4 atomic layers. The lowest 2 are held at the bulk's places. Its cell has 64 Cu, and one adsorbate on one side, which is 1.14 per nm².", "structures": "A value beyond DFT is from single points on r²SCAN+rVV10's lattice and structures, and not at its own minimum. The structure with the adsorbate is the lowest found in which it stays whole, from poses that learned potentials proposed. No atom of it is within bonding distance of the surface, and it has no ordinary hydrogen bond.", "methods": {"RPA": "Exact exchange and the RPA's correlation on PBEsol's orbitals, with PAW, cutoffs of 570 eV for the orbitals and 200 eV for the response, and the DFT code's own corrections for that cutoff and for the mesh. It takes the whole slab, without spin, in a cell 26 Å high, with a shifted 2×2 mesh, and the free adsorbate in a box. The slab has Fermi–Dirac smearing of 0.1 eV.", "the functionals": "Plane-wave PAW DFT, with a dipole correction and Gaussian smearing of 0.2 eV, extrapolated to none. r²SCAN+rVV10 relaxed the slabs at a cutoff of 570 eV with a shifted 2×2 mesh, and their energies are single points with a shifted 4×4 mesh. rev-vdW-DF2 and vdW-DF2 each relaxed the lowest structure and its references again, with no search of its own (so a looser form may be lower in it) and with the slab scaled to its own lattice, at 510 eV (570 for vdW-DF2). The free adsorbate is in a box, at Γ with 0.01 eV of smearing, relaxed from a conformer that the learned potential OrbMol chose. The DFT code's cutoffs are the middle of a smooth edge, and its single points have its search for lower electronic states. The slab's runs have no spin, and that with the adsorbate was tested for a magnetic state."}, "known_errors": {"beyond DFT": "This sort of face and adsorbate is unchecked against measurements. Against 16 measured energies of NH₃ and small organic molecules on Cu, Ag, Au and Pt, RPA erred by 0.12 eV (18%) on average, and missed our marks for changes between like cases; r²SCAN+rVV10 erred by 0.22 eV (31%) in the same cases. In tests of convergence alone, a finer mesh or a higher response cutoff moved the RPA by 0.01 eV (1%) on average.", "the functionals": "Against 16 measured energies of NH₃ and small organic molecules on Cu, Ag, Au and Pt, r²SCAN+rVV10 failed our check. It missed them by 0.22 eV on average (31% of their mean), always binding too strongly, and changes between like cases by 0.22 eV (42%). The other methods' errors in the energies were 11% in rev-vdW-DF2, 34% in vdW-DF2 and 55% in RPBE (4 cases). None of those adsorbates had Mo. Against the RPA on its own structures, on Cu, Ru, Mo and TiN, r²SCAN+rVV10 bound molecules more strongly by 0.42 eV on average (44%, in 38 cases), and atoms and radicals by 0.45 eV (12%, in 17). rev-vdW-DF2 did so by 21% and 13%. In 70 random cases, two searches that were at least as thorough as this one differed by over 0.05 eV in five (by up to 1.2 eV, or about 50%), and in a sixth only one of them found a minimum with the molecule whole. So a lower structure is missed in a few per cent or more. In 25 cases, 1.3 to 2 times the area moved the energy by 0.02 eV on average (1%), and 0.19 at most. On ten metallic faces two more held layers moved CO's and O's energies by 0.06 eV on average (2%), and by 0.13 at most."}, "notes": ["In r²SCAN+rVV10 the search also met a lower product of a reaction, so the whole adsorbate is at best metastable."], "adsorption_energy_eV": {"RPA": -0.32, "r²SCAN+rVV10": -0.46, "rev-vdW-DF2": -0.32, "vdW-DF2": -0.35}, "agreement": "All the methods agree on the sign.", "structure": {"about": "In Å, from the slab's nearest atom, with z along the outward normal.", "cell_ang": [[10.07, 0.0, 0.0], [-5.035, 8.721, 0.0], [0.0, 0.0, 27.0]], "adsorbate": ["Mo -1.22 2.38 4.69", "C -2.94 2.39 3.56", "O -3.93 2.39 2.99", "C -0.34 3.84 3.54", "O 0.17 4.69 2.97", "C -0.39 0.87 3.56", "O 0.08 0.00 2.99", "C -2.03 3.86 5.86", "O -2.47 4.67 6.52", "C -2.07 0.96 5.90", "O -2.55 0.17 6.57", "C 0.46 2.36 5.87", "O 1.39 2.35 6.53"], "nearest_atoms_of_the_slab": ["Cu 0.00 0.00 0.00", "Cu 0.00 4.36 0.00", "Cu -3.78 2.18 0.00", "Cu 1.26 6.54 -0.01", "Cu -5.04 4.36 -0.01", "Cu -1.26 6.54 -0.01", "Cu 2.52 4.36 -0.01", "Cu -6.30 2.18 -0.01", "Cu -2.52 4.36 -0.01", "Cu 2.52 0.00 -0.01", "Cu 1.26 -2.18 -0.01", "Cu 1.26 2.18 -0.01", "Cu -1.26 2.18 0.00"]}, "run_times": ["the RPA on PBEsol's orbitals, in the DFT code (77 atoms): 175 s on one H200.", "the RPA on PBEsol's orbitals, in the DFT code (64 atoms): 168 s on one H100.", "the RPA on PBEsol's orbitals, for the free adsorbate, in the DFT code (13 atoms): 70 s on one H200."]}